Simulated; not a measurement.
{"formula": "ScPd2Al", "space_group": "Fm-3m", "property": "surface energy and work function", "of": {"face": "(1 1 0)", "termination": "ScPd2Al, with ScPd2Al at 2.24 Å beneath it as cut"}, "method": {"name": "r²SCAN on a slab", "program": "dft", "known_error": "In our r²SCAN tests, work functions were 0.2 eV too low on average and up to 0.7 (37 faces of 16 crystals), and five elements' mean surface energies within 21% of measurement; compounds' are untested."}, "notes": ["The surface stress is rough: in our test on one face of a metal, it went from 0.8 to 1.9 N/m with the mesh and the thickness.", "The cut breaks 14.1 Pd–Al (2.75 Å), 14.1 Pd–Pd (3.17 Å), 14.1 Sc–Al (3.17 Å) and 14.1 Sc–Pd (2.75 Å) bonds per nm², for the two new faces together.", "The slab is bare and stoichiometric. A learned potential (PET-OMat) chose its cut and starting positions, from which r²SCAN relaxed it. A reconstruction may have been missed, and no other thickness was tried."], "caution": "The crystal's structure or ground state is in some doubt; see the notes after the results.", "values": {"surface_energy_J_per_m2": 1.37, "work_function_eV": 4.01, "tensile_surface_stress_averaged_over_directions_N_per_m": 2.2, "outer_atoms_move_out_from_slab_middle_A": {"Sc": 0.09, "Pd": -0.15, "Al": -0.08}}, "structure": {"cell": {"a": 6.342}, "sites": [["Sc", "4a", 0, 0, 0], ["Pd", "8c", 0.25, 0.25, 0.25], ["Al", "4b", 0.5, 0.5, 0.5]], "relaxed_in": "r²SCAN", "starting_structure": "a calculated one from the Materials Project", "slab": {"atoms": 28, "thickness_A": 15.7, "surface_cell": {"a": 4.48, "b": 6.34, "gamma": 90.0}}}, "ground_state": {"method": "r²SCAN", "program": "dft", "energy_above_hull_meV_per_atom": 0, "magnetic_order": "none"}, "notes_on_the_results": {"notes": ["The remaining notes are on the crystal's structure and ground state.", "Learned potentials relaxed some other structures of this formula and put them higher, and DFT didn't calculate them, so one may still be lower."]}, "run_times": {"this_property": ["The learned potential PET-OMat, first guess at the structure, which DFT may not use (4 atoms): 10 s on 4 vCPUs (Intel Xeon).", "The learned potential PET-OMat, screening and relaxations of candidate slabs, 3 runs (at most 112 atoms): from 29 s (1 face) to 81 s (8 faces) on 16 vCPUs (AMD EPYC), summing to 2.6 min.", "r²SCAN relaxation in a fixed cell, 2 runs (cell with vacuum): 35 s (16 atoms, 81 k-points, 5 steps) and 1.8 min (28 atoms, 54 k-points, 4 steps) on 4 vCPUs.", "r²SCAN relaxation in a fixed cell, 4 runs (cell with vacuum): from 30 s (20 atoms, 81 k-points, 5 steps) to 56 s (40 atoms, 36 k-points, 4 steps) on 16 vCPUs (Intel Xeon), summing to 3.0 min.", "r²SCAN single point, 6 runs: from 20 s (4 atoms, 3,042 k-points) to 4.1 min (28 atoms, 117 k-points, cell with vacuum) on 4 vCPUs, summing to 6.5 min.", "r²SCAN single point, 5 runs: from 28 s (20 atoms, 169 k-points, cell with vacuum) to 81 s (32 atoms, 91 k-points, cell with vacuum) on 16 vCPUs (Intel Xeon), summing to 4.4 min.", "Together these used 3.3 vCPU-hours.", "These runs were for 6 cuts of its faces together."]}}